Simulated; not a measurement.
{"material": "amorphous SiO₂/largely crystalline HfO₂ with an oxide layer of 75% Th and 25% Mg", "family": "dipole layers between amorphous silica and largely crystalline hafnia", "design": {"dopant": "Th", "codopant": "Mg", "share": 25}, "added_cations_1e14_per_cm2": {"Mg": 1.81, "Th": 5.44}, "method": "Learned potentials made this structure. NEP89 quenched the two films, and PET-MAD relaxed them, and then, with every mass set to 25 u, melted the middle of the stack at 5000 K, held it at 3200 K for 4.5 ps, cooled it to 1400 K in 9 ps and then to 100 K, and relaxed it. r²SCAN at 500 eV (PAW, Γ point, dipole correction) then relaxed it for up to 12 steps, towards 0.12 eV/Å. Atoms tagged 0 stayed where the potentials put them, and those tagged 2 moved as one body. The undoped stacks' and crystalline oxides' values were calculated beforehand in the DFT code, with the same PAW files. A threshold shift is the vacuum step of a blank, which is the same stack with a layer of HfO₂, less this stack's.", "check_against_measurements": "This method missed its check: for six elements, differences between mean shifts were 0.32 V off, where 0.25 was allowed and predicting no change gives 0.44. That supports a large change's direction, and not its size. The other quantities are unchecked. No measured shift was compared for Th.", "limits": "There is no silicon channel, gate metal or fixed charge, and the layer was put at the interface by hand. The potentials have no explicit long-range electrostatics. PET-MAD's energies favour large dipoles more than r²SCAN's do, so it probably exaggerates differences between layers. The slab's free faces can set its gap. The melt's height is fixed by an assumed volume for each oxide, which the added thickness mostly repeats.", "note": "This is one small glass. Its step scatters from glass to glass by 0.6 to 1.2 V, depending on the layer, so only the mean of many is a prediction. A state's shares are as the DFT code divides it among the atoms, and another division would give other shares.", "zero_of_the_shifts": "The blank only adds HfO₂ to HfO₂, which should shift nothing, yet its vacuum step lies 0.26 ± 0.05 V from that of the stack with no layer, for an unknown cause. So the zero of these shifts is unsure by about that much, and those from the blank were mostly more negative than the measured ones.", "threshold_shift_of_all_cells_V": {"mean": -0.426, "standard_error": 0.066, "cells": 126, "mean_from_the_stack_with_no_layer": -0.151}, "r2SCAN": {"vacuum_step_hafnia_less_silica_eV": -0.648, "slab_gap_eV": 4.408, "highest_filled_state_shares": {"O": 0.91, "Si": 0.01, "Hf": 0.02, "Th": 0.06, "Mg": 0.0}, "lowest_empty_state_shares": {"O": 0.39, "Si": 0.0, "Hf": 0.61, "Th": 0.0, "Mg": 0.0}, "threshold_shift_V": -0.318, "largest_force_left_eV_per_angstrom": 0.321, "dopants": {"Mg": {"effective_coordination_number": 4.05, "oxygen_bond_angstrom": 2.006, "share_of_its_oxygens_on_Si": 0.62, "share_of_its_oxygens_on_Hf": 0.25}, "Th": {"effective_coordination_number": 5.83, "oxygen_bond_angstrom": 2.343, "share_of_its_oxygens_on_Si": 0.58, "share_of_its_oxygens_on_Hf": 0.35}}, "Si_O_Si_bridges": 39, "oxygens_on_one_Si": 18, "O_O_bonds": 0}, "HSE06_on_that_structure": {"vacuum_step_hafnia_less_silica_eV": -0.728, "slab_gap_eV": 5.382}, "structure_from_the_learned_potentials": {"cell_angstrom": [10.5, 10.5, 29.0], "elements": "O Si Si Si O O O Si O O O O O O O Si O O Si Si O O Si O O Si O O Si O Si O Si O Si O O O Si O O O O O Si Si O O O Si O O O O Si O O Si O O O O O Si O Si O Si Si Si O O O O Hf O O O Hf Hf O Hf O Hf Hf O O Hf O O O O Hf O O O O Hf Hf O O O Hf O O Hf O O O O Hf O Hf Hf O O Hf Hf Hf O O O O O O O O O Hf O O Hf Hf Hf Hf O O O O Hf O O O O O O Th O Th Mg O Th O O O O Th O O Mg O O Th O Th O", "tags": "0001010110010101001110110111000101111000000100001001010101111010110001011212121111122222121211121222222211212221121212112122121111212212112221111111111111111111111111", "positions_angstrom": [[7.743, 0.365, 5.449], [9.655, 6.299, 8.067], [7.18, 1.645, 6.324], [8.93, 6.253, 11.166], [1.966, 5.513, 5.651], [2.991, 3.971, 9.662], [10.245, 7.582, 7.282], [2.331, 9.455, 10.28], [1.979, 0.537, 10.712], [6.762, 8.245, 5.254], [7.498, 1.3, 7.902], [9.747, 0.638, 10.27], [8.402, 5.485, 7.417], [5.132, 0.351, 12.325], [0.429, 5.288, 7.989], [6.972, 8.909, 15.556], [3.124, 0.401, 6.675], [3.268, 7.054, 7.413], [0.484, 8.188, 12.362], [3.788, 5.159, 10.504], [7.442, 6.27, 11.753], [9.973, 4.476, 5.697], [2.271, 5.798, 12.793], [7.959, 8.811, 16.882], [5.882, 6.712, 7.242], [9.113, 5.764, 15.756], [2.644, 6.017, 11.222], [7.309, 10.239, 10.003], [1.796, 0.036, 7.545], [5.55, 1.588, 6.124], [4.544, 6.226, 8.0], [1.154, 8.56, 10.921], [3.195, 3.532, 8.092], [9.183, 6.582, 9.584], [0.161, 3.69, 12.068], [8.828, 7.587, 19.453], [9.959, 2.789, 13.219], [1.057, 1.199, 8.44], [6.973, 10.341, 8.451], [4.412, 6.795, 5.115], [4.245, 4.676, 7.617], [9.366, 8.758, 5.263], [4.045, 2.17, 8.2], [4.72, 4.403, 11.592], [7.913, 9.271, 5.843], [8.308, 4.665, 6.02], [7.144, 5.593, 5.216], [2.264, 9.379, 8.59], [1.195, 6.94, 13.103], [2.872, 6.86, 5.835], [5.365, 10.351, 8.093], [4.634, 6.218, 9.6], [7.734, 9.245, 7.492], [3.692, 9.102, 11.081], [6.051, 6.814, 5.63], [0.66, 2.776, 10.786], [7.751, 3.126, 5.994], [8.269, 0.667, 10.989], [0.367, 9.35, 13.439], [3.696, 9.347, 13.89], [9.49, 7.629, 11.928], [1.903, 3.441, 7.08], [9.788, 4.934, 11.536], [0.908, 4.65, 6.556], [3.586, 5.873, 13.688], [4.568, 9.31, 12.497], [0.64, 10.018, 6.574], [0.274, 8.526, 6.083], [4.538, 0.976, 7.242], [0.682, 1.332, 10.039], [1.712, 7.989, 5.445], [7.757, 2.106, 11.477], [5.447, 3.048, 18.022], [2.176, 5.813, 22.064], [9.932, 2.198, 19.695], [10.15, 2.317, 21.857], [5.576, 8.796, 17.996], [2.177, 9.313, 22.067], [4.766, 2.46, 19.811], [4.721, 5.738, 19.78], [0.585, 9.189, 18.04], [7.161, 7.526, 18.281], [0.846, 5.809, 18.289], [3.643, 9.312, 23.464], [6.307, 0.569, 22.362], [7.423, 2.32, 22.065], [4.895, 5.818, 21.88], [6.307, 7.567, 22.363], [0.568, 2.336, 18.042], [4.938, 0.566, 23.837], [1.518, 4.297, 12.826], [7.753, 4.069, 23.881], [10.002, 9.392, 19.735], [2.993, 2.051, 18.953], [8.781, 3.91, 19.171], [7.42, 9.318, 22.067], [8.335, 5.856, 17.28], [3.643, 2.311, 23.464], [8.9, 2.317, 23.445], [10.192, 7.567, 23.812], [7.752, 0.57, 23.88], [10.148, 5.816, 21.857], [3.642, 5.812, 23.462], [4.895, 9.317, 21.881], [0.781, 7.55, 20.205], [1.975, 0.562, 18.021], [2.495, 7.561, 23.881], [8.868, 0.518, 19.457], [2.495, 4.062, 23.88], [4.938, 7.563, 23.838], [1.063, 0.562, 22.345], [2.537, 3.468, 16.607], [9.989, 5.78, 19.678], [1.063, 4.062, 22.342], [2.965, 9.567, 18.955], [2.494, 0.562, 23.885], [7.22, 4.094, 17.798], [8.9, 5.816, 23.445], [2.124, 4.023, 18.536], [3.338, 5.737, 18.133], [10.193, 4.064, 23.813], [5.977, 5.855, 18.112], [10.19, 0.567, 23.813], [4.938, 4.066, 23.838], [3.58, 7.436, 19.983], [4.896, 2.319, 21.881], [5.576, 0.585, 20.14], [0.704, 4.04, 20.19], [4.765, 9.219, 19.752], [6.116, 10.298, 15.398], [2.178, 2.311, 22.066], [2.174, 7.555, 18.521], [1.062, 7.563, 22.342], [8.899, 9.316, 23.445], [4.212, 9.395, 15.81], [7.422, 5.817, 22.066], [7.895, 5.709, 14.654], [6.088, 4.099, 20.254], [7.753, 7.567, 23.879], [6.307, 4.068, 22.363], [10.148, 9.317, 21.857], [1.225, 0.48, 16.138], [0.84, 0.544, 20.138], [7.26, 3.022, 16.18], [6.156, 7.564, 20.192], [5.763, 7.75, 15.579], [4.085, 2.25, 12.274], [5.709, 8.169, 12.628], [4.684, 2.71, 15.865], [7.686, 8.458, 12.503], [10.047, 7.08, 15.681], [0.731, 2.589, 15.371], [8.256, 10.348, 12.384], [9.34, 1.008, 15.187], [5.723, 2.889, 13.674], [3.493, 4.159, 20.076], [10.153, 9.282, 15.559], [3.036, 2.231, 14.118], [9.998, 4.388, 15.754], [4.465, 6.376, 16.596], [3.097, 7.95, 16.687], [5.13, 4.87, 15.58], [5.906, 5.752, 13.588], [3.725, 0.577, 16.752], [7.838, 1.719, 13.809], [8.058, 8.746, 14.399]]}, "structure_after_r2SCAN": {"cell_angstrom": [10.5, 10.5, 29.0], "elements": "O Si Si Si O O O Si O O O O O O O Si O O Si Si O O Si O O Si O O Si O Si O Si O Si O O O Si O O O O O Si Si O O O Si O O O O Si O O Si O O O O O Si O Si O Si Si Si O O O O Hf O O O Hf Hf O Hf O Hf Hf O O Hf O O O O Hf O O O O Hf Hf O O O Hf O O Hf O O O O Hf O Hf Hf O O Hf Hf Hf O O O O O O O O O Hf O O Hf Hf Hf Hf O O O O Hf O O O O O O Th O Th Mg O Th O O O O Th O O Mg O O Th O Th O", "tags": "0001010110010101001110110111000101111000000100001001010101111010110001011212121111122222121211121222222211212221121212112122121111212212112221111111111111111111111111", "positions_angstrom": [[7.743, 0.365, 5.449], [9.655, 6.299, 8.067], [7.18, 1.645, 6.324], [8.822, 6.199, 11.076], [1.966, 5.513, 5.651], [3.01, 3.965, 9.671], [10.245, 7.582, 7.282], [2.218, 9.364, 10.242], [1.912, 0.453, 10.714], [6.762, 8.245, 5.254], [7.498, 1.3, 7.902], [9.698, 0.662, 10.231], [8.402, 5.485, 7.417], [4.947, 0.186, 12.074], [0.429, 5.288, 7.989], [6.842, 8.751, 15.238], [3.124, 0.401, 6.675], [3.268, 7.054, 7.413], [0.334, 8.151, 12.194], [3.795, 5.167, 10.524], [7.327, 6.13, 11.609], [9.973, 4.476, 5.697], [2.137, 5.778, 12.794], [7.772, 8.68, 16.603], [5.882, 6.712, 7.242], [9.082, 5.584, 15.54], [2.673, 6.018, 11.276], [7.31, 10.136, 9.981], [1.796, 0.036, 7.545], [5.55, 1.588, 6.124], [4.544, 6.226, 8.0], [0.964, 8.479, 10.727], [3.195, 3.532, 8.092], [9.121, 6.617, 9.532], [0.095, 3.675, 11.934], [8.452, 7.394, 19.087], [9.834, 2.73, 12.989], [1.057, 1.199, 8.44], [6.973, 10.341, 8.451], [4.412, 6.795, 5.115], [4.245, 4.676, 7.617], [9.366, 8.758, 5.263], [4.045, 2.17, 8.2], [4.693, 4.398, 11.616], [7.913, 9.271, 5.843], [8.308, 4.665, 6.02], [7.144, 5.593, 5.216], [2.264, 9.379, 8.59], [1.028, 6.91, 12.958], [2.872, 6.86, 5.835], [5.365, 10.351, 8.093], [4.621, 6.217, 9.599], [7.734, 9.245, 7.492], [3.529, 8.87, 11.002], [6.051, 6.814, 5.63], [0.704, 2.767, 10.7], [7.751, 3.126, 5.994], [8.21, 0.668, 10.929], [0.278, 9.362, 13.202], [3.605, 9.124, 13.762], [9.33, 7.585, 11.832], [1.903, 3.441, 7.08], [9.734, 4.898, 11.362], [0.908, 4.65, 6.556], [3.316, 5.832, 13.871], [4.434, 9.158, 12.366], [0.64, 10.018, 6.574], [0.274, 8.526, 6.083], [4.538, 0.976, 7.242], [0.653, 1.297, 10.023], [1.712, 7.989, 5.445], [7.58, 2.081, 11.293], [5.326, 2.727, 17.638], [1.791, 5.596, 21.636], [9.587, 2.0, 19.262], [9.764, 2.101, 21.43], [5.242, 8.657, 17.565], [1.792, 9.097, 21.639], [4.498, 2.242, 19.398], [4.411, 5.529, 19.339], [0.262, 8.978, 17.661], [6.818, 7.33, 17.855], [0.538, 5.596, 17.913], [3.258, 9.095, 23.037], [5.922, 0.352, 21.935], [7.037, 2.104, 21.637], [4.51, 5.602, 21.452], [5.922, 7.35, 21.935], [0.308, 2.136, 17.651], [4.553, 0.349, 23.409], [1.394, 4.288, 12.754], [7.368, 3.852, 23.453], [9.615, 9.164, 19.316], [2.724, 1.845, 18.565], [8.426, 3.668, 18.713], [7.035, 9.102, 21.64], [8.223, 5.694, 17.018], [3.258, 2.095, 23.037], [8.514, 2.101, 23.017], [9.807, 7.351, 23.384], [7.366, 0.353, 23.452], [9.763, 5.6, 21.43], [3.257, 5.596, 23.034], [4.509, 9.101, 21.454], [0.418, 7.348, 19.785], [1.673, 0.352, 17.738], [2.11, 7.345, 23.453], [8.538, 0.319, 19.025], [2.11, 3.846, 23.452], [4.553, 7.347, 23.41], [0.678, 0.346, 21.918], [2.363, 3.329, 16.237], [9.592, 5.564, 19.202], [0.678, 3.846, 21.915], [2.644, 9.334, 18.595], [2.109, 0.345, 23.458], [6.937, 3.933, 17.26], [8.514, 5.6, 23.017], [1.805, 3.812, 18.173], [3.02, 5.524, 17.715], [9.808, 3.847, 23.386], [5.79, 5.606, 17.813], [9.805, 0.35, 23.385], [4.553, 3.849, 23.411], [3.252, 7.211, 19.58], [4.51, 2.102, 21.454], [5.275, 0.358, 19.757], [0.336, 3.824, 19.772], [4.439, 9.009, 19.36], [5.969, 10.114, 15.094], [1.792, 2.094, 21.639], [1.841, 7.331, 18.152], [0.677, 7.347, 21.915], [8.514, 9.1, 23.017], [4.09, 9.136, 15.714], [7.037, 5.601, 21.638], [7.861, 5.442, 14.443], [5.72, 3.882, 19.878], [7.368, 7.35, 23.452], [5.922, 3.851, 21.936], [9.763, 9.1, 21.43], [1.098, 0.258, 15.828], [0.502, 0.332, 19.716], [7.09, 2.734, 15.735], [5.803, 7.392, 19.756], [5.718, 7.515, 15.311], [3.938, 2.11, 11.974], [5.609, 8.044, 12.435], [4.422, 2.397, 15.548], [7.531, 8.499, 12.224], [9.987, 6.9, 15.434], [0.581, 2.348, 15.038], [8.187, 10.355, 12.315], [9.233, 0.865, 14.944], [5.478, 2.576, 13.455], [3.18, 3.945, 19.649], [9.984, 9.142, 15.296], [2.813, 2.042, 13.779], [9.917, 4.194, 15.562], [3.576, 5.878, 15.831], [2.747, 7.731, 16.306], [5.125, 4.615, 15.397], [5.887, 5.739, 13.494], [3.56, 0.367, 16.486], [7.661, 1.73, 13.69], [7.937, 8.493, 14.114]]}, "run_times": ["melt and quench of 2 cells with the learned potential PET-MAD, 64 runs (166 atoms): 3,061 to 6,061 s each on 4 vCPUs (AMD EPYC, Intel Xeon).", "r²SCAN relaxation, 127 runs (166 atoms): 162 to 914 s each on 16 vCPUs (AMD EPYC, Intel Xeon).", "HSE06 single point, 4 runs (166 atoms): 492 to 948 s each on 16 vCPUs (AMD EPYC, Intel Xeon)."]}